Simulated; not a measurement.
{"formula": "CrRu6Ga5", "space_group": "Cmmm", "property": "plasma frequency and Fermi velocity", "method": {"name": "r²SCAN", "program": "The DFT code and BoltzTraP2 26.3.1", "known_error": "In our tests on 28 metals, its plasma frequencies missed the measured ones by 13% in the median and were mostly too high, most of all in the magnets Fe and FeSn, at 1.7 and 2.6 times the measured."}, "notes": ["BoltzTraP2 interpolated the bands from 4048 irreducible k-points. The sums over the Fermi surface are at 300 K, without spin–orbit coupling. The plasma frequency is Drude's, unscreened. All electrons are taken to have one mean free path λ, which isn't calculated. Correlations that make electrons heavier are left out.", "These are the figures of the magnetic order that is given, and can change much with that order.", "The remaining notes are on the crystal's structure and ground state.", "r²SCAN can give a metal moments that are too large, or that the real one lacks, and can choose the wrong order."], "structure": {"cell": {"a": 4.24, "b": 12.698, "c": 6.004}, "sites": [["Cr", "2a", 0, 0, 0], ["Ru", "4l", 0, 0.5, 0.2548], ["Ru", "8n", 0, 0.1685, 0.2496], ["Ga", "2d", 0, 0, 0.5], ["Ga", "4i", 0, 0.3384, 0], ["Ga", "4j", 0, 0.3345, 0.5]], "relaxed_in": "r²SCAN", "starting_structure": "a calculated one from the Alexandria database"}, "values": {"plasma_frequency_eV": 4.64, "rms_fermi_velocity_1e5_m_per_s": 3.78, "resistivity_times_mean_free_path_1e-16_ohm_m2": 10.3, "lowest_plasma_frequency_eV": 4.22, "highest_plasma_frequency_eV": 4.91, "resistivity_times_mean_free_path_along_best_axis_1e-16_ohm_m2": 9.42, "resistivity_times_mean_free_path_along_worst_axis_1e-16_ohm_m2": 12.1, "spin_polarisation_of_current_percent": -22}, "ground_state": {"method": "r²SCAN", "program": "dft", "energy_above_hull_meV_per_atom": 0, "magnetic_order": "ferromagnetic"}, "notes_on_the_results": {"notes": ["The plasma frequency is 4.91 eV along a, 4.77 along c and 4.22 along b, with a root mean square of 4.64.", "The resistivity times λ is 9.42 × 10⁻¹⁶ Ω m² along a, 9.66 along c and 12.1 along b, with a harmonic mean of 10.3.", "The mean plasma frequency is 2.90 eV for the majority spin and 3.62 eV for the minority spin, which add in squares. In these sums the two spins have 0.50 and 0.27 states per eV and atom, with root-mean-square velocities of 2.93 and 4.99 × 10⁵ m/s. With one relaxation time, the current's spin polarisation is 22%, in favour of the minority spin."]}, "run_times": {"this_property": ["r²SCAN single point with band energies, 17 runs (12 atoms, 640 k-points, spin-polarised): from 24 s (bands at 88 k-points) to 53 s (bands at 320 k-points) on 16 vCPUs (AMD EPYC), summing to 13 min.", "BoltzTraP2, band interpolation and Boltzmann transport, 4 runs (12 atoms, 20 bands): from 9 s (88 irreducible k-points) to 28 s (1,463 irreducible k-points) on 4 vCPUs (AMD EPYC), summing to 62 s.", "BoltzTraP2, band interpolation and Boltzmann transport (12 atoms, 20 bands, 4,048 irreducible k-points): 1.9 min on 32 vCPUs (AMD EPYC).", "Together these used 4.5 vCPU-hours."]}}